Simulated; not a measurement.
{"formula": "Ba3SrMo4O16", "space_group": "P1", "property": "Seebeck coefficient against doping and temperature", "of": {"carriers": "electrons"}, "method": {"name": "Boltzmann equation at a constant relaxation time, on r²SCAN's bands with spin–orbit coupling", "program": "The DFT code and BoltzTraP2 26.3.1", "known_error": "In our only tests with gaps over 1 eV in r²SCAN, on three oxides and TiCoSb, whose gaps reach 2.2 eV, it fell short of all 14 measured coefficients, typically by a third. Our checks add no k-points between the lines that a note describes, so a value can occasionally be off by several times what they show, above all where many bands cross near an edge, as in a supercell."}, "notes": ["Each mass is that of one parabolic band with as many electrons and the same conductivity or Seebeck coefficient.", "The values without an axis are for grains of all orientations side by side. In so low a symmetry the axes are the conductivity's principal ones, which are found anew at each doping and temperature.", "While one sign of carrier conducts, the coefficient depends on how the relaxation time changes with energy, and not on its length. The second set of values has scattering in proportion to the density of states, which in doped crystals missed measurements by more, nearly always falling short, and sometimes had the wrong sign.", "Doping only moves the Fermi level in the static crystal's bands, which is crude at 10²¹ per cm³. Phonon drag and polarons are left out, and whether the crystal can be so doped or so heated isn't calculated.", "The remaining notes are on the crystal's structure and ground state.", "In a wide-gap oxide of Ti, V, Nb, Ta, Mo or W, the gap in r²SCAN is typically 0 to 15% below the measured edge of absorption, by our tests."], "caution": "Some of these results are doubtful; see the notes after them.", "values": {"net_doping_per_cm3": [1e+18, 1e+19, 1e+20, 1e+21], "seebeck_coefficient_microvolt_per_K": {"300 K": [-655, -456, -260, -83], "600 K": [-747, -548, -351, -164], "900 K": [-805, -607, -409, -217]}, "seebeck_coefficient_with_scattering_by_density_of_states_microvolt_per_K": {"300 K": [-610, -412, -216, -29], "600 K": [-693, -495, -297, -102], "900 K": [-748, -550, -351, -156]}, "seebeck_coefficient_by_axis_microvolt_per_K": {"best conducting": {"300 K": [-656, -458, -262, -83], "600 K": [-745, -547, -350, -161], "900 K": [-801, -603, -405, -212]}, "second": {"300 K": [-654, -455, -259, -78], "600 K": [-741, -542, -345, -156], "900 K": [-795, -596, -399, -205]}, "third": {"300 K": [-649, -451, -263, -162], "600 K": [-827, -629, -433, -257], "900 K": [-908, -709, -512, -320]}}, "conductivity_over_relaxation_time_1e18_per_ohm_m_s": {"300 K": [0.0078, 0.078, 0.76, 5.2], "600 K": [0.0039, 0.039, 0.38, 3.0], "900 K": [0.0024, 0.024, 0.24, 2.1]}, "conductivity_over_relaxation_time_by_axis_1e18_per_ohm_m_s": {"best conducting": {"300 K": [0.011, 0.11, 1.1, 7.6], "600 K": [0.0057, 0.057, 0.56, 4.4], "900 K": [0.0034, 0.034, 0.34, 3.0]}, "second": {"300 K": [0.011, 0.11, 1.1, 7.4], "600 K": [0.0055, 0.055, 0.54, 4.2], "900 K": [0.0033, 0.033, 0.32, 2.8]}, "third": {"300 K": [0.00073, 0.0072, 0.067, 0.47], "600 K": [0.0005, 0.005, 0.05, 0.46], "900 K": [0.00048, 0.0048, 0.048, 0.47]}}, "fermi_level_above_the_conduction_band_bottom_eV": {"300 K": [-0.14, -0.08, -0.02, 0.07], "600 K": [-0.35, -0.23, -0.11, 0.02], "900 K": [-0.59, -0.41, -0.23, -0.05]}, "conductivity_mass_in_electron_masses": {"300 K": [3.6, 3.6, 3.7, 5.5], "600 K": [7.2, 7.2, 7.4, 9.2], "900 K": [12, 12, 12, 14]}, "seebeck_mass_in_electron_masses": {"300 K": [3.5, 3.5, 3.4, 2.9], "600 K": [3.6, 3.6, 3.5, 3.5], "900 K": [3.7, 3.7, 3.7, 3.7]}, "highest_power_factor_over_relaxation_time_1e10_W_per_m_K2_s": {"300 K": 6.1, "600 K": 8.3, "900 K": 9.8}, "doping_at_that_power_factor_per_cm3": {"300 K": 3e+20, "600 K": 7e+20, "900 K": 1e+21}, "seebeck_coefficient_at_that_power_factor_microvolt_per_K": {"300 K": -178, "600 K": -187, "900 K": -217}, "gap_of_these_bands_eV": 4.4}, "structure": {"cell": {"a": 5.561, "b": 7.418, "c": 10.814, "alpha": 72.61, "beta": 75.07, "gamma": 68}, "sites": [["Ba", "1a", 0, 0, 0], ["Ba", "1a", 0.0032, 0.5022, 0.4957], ["Ba", "1a", 0.7504, 0.6244, 0.8725], ["Sr", "1a", 0.7507, 0.1268, 0.3742], ["Mo", "1a", 0.2505, 0.3705, 0.1279], ["Mo", "1a", 0.2509, 0.8815, 0.6182], ["Mo", "1a", 0.5009, 0.755, 0.2526], ["Mo", "1a", 0.5023, 0.2474, 0.743], ["O", "1a", 0.0366, 0.1095, 0.5401], ["O", "1a", 0.0513, 0.6073, 0.0522], ["O", "1a", 0.081, 0.1981, 0.1547], ["O", "1a", 0.1098, 0.6926, 0.6445], ["O", "1a", 0.1848, 0.8163, 0.3503], ["O", "1a", 0.19, 0.3037, 0.8444], ["O", "1a", 0.2941, 0.8854, 0.774], ["O", "1a", 0.3152, 0.3676, 0.2806], ["O", "1a", 0.461, 0.7572, 0.0948], ["O", "1a", 0.4605, 0.2431, 0.5867], ["O", "1a", 0.5539, 0.3141, 0.0201], ["O", "1a", 0.5649, 0.8333, 0.5175], ["O", "1a", 0.6545, 0.4285, 0.7215], ["O", "1a", 0.6596, 0.9318, 0.2333], ["O", "1a", 0.6961, 0.5156, 0.3288], ["O", "1a", 0.7055, 0.0152, 0.8218]], "relaxed_in": "r²SCAN", "starting_structure": "a calculated one from the Materials Project"}, "ground_state": {"method": "r²SCAN", "program": "dft", "energy_above_hull_meV_per_atom": 5, "magnetic_order": "none"}, "notes_on_the_results": {"notes": ["The bands have a gap of 4.40 eV, against a gap of 4.41 eV without spin–orbit coupling.", "Within 0.3 eV of their bottom, the conduction bands have minima at Γ (one valley), at the zone-boundary point k = (0, 0.5, 0.5) (one valley, 0.10 eV higher), at a point near k = (0.01, 0.18, 0.51) (2 valleys, in one spin–orbit branch, 0.20 eV higher), at the zone-boundary point k = (0.5, 0, 0) (one valley, 0.23 eV higher) and further off at other points. Here k is in the reciprocal axes of the conventional cell. Valleys with a barrier of under 15 meV between them count as one. Where the coupling parts the spins, a valley that is named for a point may lie beside it. Where two bands cross, the interpolation can make the crossing look like a valley.", "The sums count the calculated bands' states within 1.2 eV of the band edges, with BoltzTraP2's limit on the Fermi function's argument (fd._FD_XMAX) set to 60. For the second set, our script finds the mean squared velocity at each energy in bins of 0.005 meV, on up to eight randomly shifted k-meshes.", "BoltzTraP2 interpolated the bands from 362 k-points that symmetry leaves distinct, and misses further points near the edges by about 1 meV. The crystal's lattice planes lie up to 10.2 Å apart, so each k-point near a band edge was put on a line of 12 across the zone, at right angles to those planes. As a check, the sums were repeated with lines of half as many, and with a Fourier series that is smoother from one line to the next, each time with other random shifts. That changes the given tables of Seebeck coefficients and conductivities by 4% or less, with a coefficient's size taken as at least 86 μV/K and at most 500.", "The highest power factor is sought among the dopings of 10¹⁷ to 10²¹ per cm³ that give the coefficient the carriers' own sign, and leave the Fermi level within 0.5 eV of the gap. At 900 K it is still rising at one of those limits."]}, "run_times": {"this_property": ["r²SCAN+SOC single point with band energies, 2 runs (24 atoms, 24 k-points): 99 s (bands at 53 k-points) and 2.1 min (bands at 77 k-points) on 16 vCPUs (Intel Xeon).", "r²SCAN+SOC single point with band energies, 2 runs (24 atoms, 24 k-points, bands at 135 k-points): 2.5 to 8.6 min each on 16 vCPUs (Intel Xeon).", "BoltzTraP2, band interpolation and Boltzmann transport, 3 runs (24 atoms, 56 bands): from 47 s (182 irreducible k-points) to 75 s (362 irreducible k-points) on 4 vCPUs (AMD EPYC), summing to 3.2 min.", "BoltzTraP2, band interpolation and search for valleys (24 atoms, 56 bands, 98 irreducible k-points): 3 s on 4 vCPUs (AMD EPYC).", "Together these used 4.2 vCPU-hours."]}}